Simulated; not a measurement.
{"formula": "SrMg2Sb2", "space_group": "P-3m1", "property": "point defect", "of": {"defect": "interstitial H"}, "method": {"name": "r²SCAN+rVV10 supercell at one k-point, searched from several starting structures in PBEsol, corrected for its size, and set against HSE06's band edges", "program": "VASP 6.6.1, with our DFT code for the band edges and the permittivity, and pydefect 0.10.1 for the correction", "known_error": "Hydrogen's levels were 0.07 eV from measured ones on average in eight semiconductors; formation energies were 0.5 eV off for Schottky and Frenkel pairs, nearly all in halides, and a like calculation of neutral oxygen vacancies was 0.8 eV off."}, "notes": ["Charges from +1 to −1 were calculated, in a supercell of 50 atoms whose images lie 11.3 Å apart. There, at one mean-value k-point, away from Γ, VASP relaxed ten defect structures with PBEsol, and then, with r²SCAN+rVV10, the best at each charge that the defect held. A relaxation stops, often at its first step in the second functional, once it is predicted to gain under 4 meV more in the first or 8 meV in the second, and that gain is counted. One that runs out of steps may have up to 50 meV left. The size correction (after Kumagai and Oba) uses a static permittivity of 13.2 to 14.6 by axis.", "H₂ is taken as no richer than at 1000 K and 1 bar, and all else is at 0 K.", "Only its likeliest places were calculated, so a lower one may have been missed. Only the nearest neighbours are listed, so longer bonds may be left out.", "The remaining notes are on the crystal's structure and ground state.", "The gap in r²SCAN+rVV10 is typically 20 to 30% too narrow, by our tests.", "With spin–orbit coupling a gap in r²SCAN+rVV10 is usually too narrow, so it needn't be nearer the real one than the gap without."], "structure": {"cell": {"a": 4.708, "c": 7.821}, "sites": [["Sr", "1a", 0, 0, 0], ["Mg", "2d", "1/3", "2/3", 0.3723], ["Sb", "2d", "1/3", "2/3", 0.7429]], "relaxed_in": "r²SCAN+rVV10", "starting_structure": "a measured one from the Crystallography Open Database"}, "values": {"host_band_gap_eV": 1.5, "stable_charges": [1, -1], "transition_levels": [{"charges": "+1/-1", "above_valence_band_eV": 0.48, "below_conduction_band_eV": 1.02}], "formation_energy_with_fermi_level_at_valence_band_top_eV": {"+1": 1.26, "-1": 2.22}, "formation_energy_with_fermi_level_in_mid_gap_eV": 1.47, "growth_for_these_energies": {"favours_the_defect": "most", "chemical_potentials_from_elements_at_0_K_eV": {"H": -0.71}, "in_equilibrium_with": ["H₂ gas at 1000 K and 1 bar"]}}, "ground_state": {"method": "r²SCAN+rVV10", "program": "our DFT code", "energy_above_hull_meV_per_atom": 0, "magnetic_order": "none"}, "notes_on_the_results": {"notes": ["Aligned by the mean electrostatic potential, HSE06's valence-band top lies 0.18 eV below r²SCAN+rVV10's, and its conduction-band bottom 0.04 eV above r²SCAN+rVV10's, whose gap is 1.28 eV with the supercell's settings. These values leave out spin–orbit coupling, which narrows the ground state's gap by 0.21 eV. Unless it is said below, a deep level stays put while those edges move, so its depth changes by that edge's shift.", "The level (+1/−1) takes more than one electron at once (negative U), and there the charge 0 lies 0.23 eV higher with its hole self-trapped (and its self-interaction taken out).", "At a charge of +1, it has 1 Sb at 1.79 Å and 1 Mg at 2.17 Å. At a charge of −1, it has 1 Mg at 2.00 Å and 3 Sr at 2.54 Å.", "The following capture's numbers are only for information, and aren't settled, since one of its two states is never stable. At a charge of 0 the defect can capture an electron from the conduction-band bottom, which frees 1.24 eV. The atoms then move, by 3.5 amu^½ Å in mass-weighted distance, and give 0.51 eV to phonons, so the emission peaks at 0.73 eV. Of that relaxation, 0.08 eV is the correction for the cell's size, mostly for the ions' polarisation beyond it. The motion and its forces are only those within the cell. By the forces that set off that motion, the phonons' mean energy is 65 meV, and so the Huang–Rhys factor is 7.8. That makes the band 0.43 eV wide at half its height in the cold, and 0.47 eV at 300 K. The two states' parabolas cross 0.26 eV up, which is the classical barrier to capture without light. Any error in HSE06's gap passes into these energies. This capture is at the level (0/−1), 0.25 eV above the valence-band top and 1.24 eV below the conduction-band bottom. That isn't among the levels above, since the state at a charge of 0 misses being stable by 0.23 eV where it comes nearest. In that state the hole traps itself. 26% of its orbital is on one Sb, with 20% on one H nearby. The Sb's 4 bonds to Mg, of 2.82 Å, lengthen by between 0.04 and 0.11 Å, and its 3 bonds to Sr, of 3.36 Å, lengthen by 0.02 Å.", "In r²SCAN+rVV10 the lowest state at a charge of −1 came from the proton's own structure, and lies 0.49 eV below the best from the other starting structures.", "With the Fermi level at the valence-band top, the formation energy is 1.97 eV at a charge of 0. By these runs that charge is never stable."]}, "run_times": {"this_property": ["Our DFT code, r²SCAN single point, 2 runs (5 atoms): 5 s (75 k-points) and 7 s (288 k-points) on 4 vCPUs (AMD EPYC).", "Our DFT code, r²SCAN single point with band energies, 2 runs (5 atoms, 75 k-points): 6 s (bands at 22 k-points) and 9 s (bands at 68 k-points) on 4 vCPUs (AMD EPYC).", "Our DFT code, HSE06 single point with band energies (5 atoms, 144 k-points, bands at 1 k-point): 16 s on 16 vCPUs (AMD EPYC).", "Our DFT code, r²SCAN single point with band energies (5 atoms, 144 k-points, bands at 4 k-points): 3 s on 4 vCPUs (AMD EPYC).", "Our DFT code, r²SCAN DFPT Γ-point phonons, permittivity and Born charges with their ground state (5 atoms, 144 k-points, 405-point k-mesh for the density and further k-points of its own for the field's response): 48 s on 16 vCPUs (Intel Xeon).", "pydefect, finite-size charge corrections, 18 runs: 2 to 5 s each on 4 vCPUs (AMD EPYC), summing to 49 s.", "Its runs, timed or not, include those on the perfect crystal, and any on an element, but not those behind its hull of competing phases."]}}